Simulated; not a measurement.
{"formula": "TiSnS3", "space_group": "Pnma", "property": "surface energy and band edges", "of": {"face": "(1 0 0)", "termination": "Sn, with S at 1.20 Å, S at 1.76 Å, Ti at 2.67 Å and S at 3.95 Å beneath it as cut"}, "method": {"name": "r²SCAN+rVV10 on a slab, with HSE06 for the band edges that are marked so", "program": "dft", "known_error": "In our tests on ten faces, ionisation energies were on average 0.4 eV off in HSE06 and 0.8 in r²SCAN, and up to 1.1 and 1.7 too low (MgO), and seven faces' affinities 0.3 and 0.4 eV off on average, and up to 0.9 and 1.2; the surface energy is untested."}, "notes": ["Layers, chains or molecules can stay where the learned potential left them, with forces under the limit, so the outer atoms' moves are unsure.", "The cut isn't flat, but goes round some atoms.", "The cut breaks only long contacts, 4.2 Sn–S (3.01 Å) per nm², for the two new faces together.", "The slab is bare and stoichiometric. A learned potential (PET-OMat) chose its cut and starting positions, from which r²SCAN+rVV10 relaxed it, with its middle held. A reconstruction may have been missed.", "The values leave out spin–orbit coupling."], "caution": "Some of these results are doubtful; see the notes after them.", "values": {"surface_energy_J_per_m2": 0.38, "ionisation_energy_eV": 4.78, "electron_affinity_eV": 4.4, "ionisation_energy_hse06_eV": 4.88, "electron_affinity_hse06_eV": 4.06, "gap_at_face_eV": 0.38, "tensile_surface_stress_averaged_over_directions_N_per_m": 0.2, "outer_atoms_move_out_from_slab_middle_A": {"Sn": -0.04}}, "structure": {"cell": {"a": 8.971, "b": 3.563, "c": 13.435}, "sites": [["Ti", "4c", 0.1566, 0.25, 0.0477], ["Sn", "4c", 0.0454, 0.25, 0.6714], ["S", "4c", 0.0139, 0.25, 0.8946], ["S", "4c", 0.1795, 0.25, 0.4915], ["S", "4c", 0.2581, 0.25, 0.2146]], "relaxed_in": "r²SCAN+rVV10", "starting_structure": "a calculated one from the Alexandria database", "slab": {"atoms": 60, "thickness_A": 26.9, "surface_cell": {"a": 3.56, "b": 13.44, "gamma": 90.0}}}, "ground_state": {"method": "r²SCAN+rVV10", "program": "dft", "energy_above_hull_meV_per_atom": 0, "magnetic_order": "none"}, "notes_on_the_results": {"notes": ["Those differ slightly, which adds to the error of any difference between the runs, and can by itself fail a check.", "The remaining notes are on the crystal's structure and ground state.", "In r²SCAN+rVV10, a gap as narrow as this crystal's is often half the real one, or less."]}, "run_times": {"this_property": ["The learned potential PET-OMat, first guess at the structure, which DFT may not use (20 atoms): 12 s on 4 vCPUs (AMD EPYC).", "The learned potential PET-OMat, screening and relaxations of candidate slabs, 3 runs (at most 128 atoms): from 73 s (1 face) to 7.3 min (14 faces) on 16 vCPUs (AMD EPYC), summing to 9.9 min.", "r²SCAN+rVV10 relaxation in a fixed cell, 6 runs (cell with vacuum): from 17 s (20 atoms, 21 k-points, 7 steps) to 65 s (60 atoms, 14 k-points, 6 steps) on 16 vCPUs (AMD EPYC), summing to 4.1 min.", "r²SCAN+rVV10 single point, 11 runs: from 9 s (20 atoms, 96 k-points) to 46 s (60 atoms, 16 k-points, cell with vacuum) on 16 vCPUs (AMD EPYC), summing to 4.1 min.", "r²SCAN+rVV10 single point (20 atoms, 10 k-points, cell with vacuum): 15 s on 4 vCPUs (AMD EPYC).", "r²SCAN+rVV10 single point with band energies, 4 runs: from 8 s (20 atoms, 72 k-points, bands at 1 k-point) to 1.8 min (60 atoms, 24 k-points, bands at 23 k-points, cell with vacuum) on 16 vCPUs (AMD EPYC), summing to 4.0 min.", "r²SCAN+rVV10 single point with band energies (20 atoms, 32 k-points, bands at 1 k-point): 19 s on 4 vCPUs (AMD EPYC).", "HSE06 single point with band energies (20 atoms, 32 k-points, bands at 4 k-points): 26 s on 32 vCPUs (AMD EPYC).", "HSE06 single point (20 atoms, 32 k-points): 71 s on 32 vCPUs (AMD EPYC).", "HSE06 single point, 3 runs (cell with vacuum): from 30 s (20 atoms, 10 k-points) to 2.5 min (40 atoms, 10 k-points) on 16 vCPUs (AMD EPYC), summing to 4.0 min.", "Together these used 7.9 vCPU-hours.", "These runs were for 3 cuts of its faces together."]}}